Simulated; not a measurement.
{"series": "Reduction of V(III) with 1 × L, at a net charge of +2, to V(II), with no proton", "what_changes": "the ligand L", "about": "These values are gathered from the members' own records, and the series may have further members that aren't given here. A pair of members is compared in the methods that have both. The methods disagree on it if two put it in opposite orders, each by more than any stated margin, and it's otherwise too close to tell if one is within that margin. Signs are counted likewise. A percentage is null where the mean size is within the margin. Agreement between methods doesn't show that they're right.", "quantities": [{"quantity": "standard potential against the hydrogen electrode, in V, with 12 outer waters", "methods_and_checks": ["Single points in def2-TZVPD and SMD water, with any CCSD(T) in a local approximation (DLPNO) and near its basis limit, on B3LYP-D4's structures and vibrations of the lowest forms that a learned potential proposed, at 25 °C. Any CCSD(T) has ωB97M-V's outer waters. All methods share their arrangements, which scatter by about 6 kJ/mol a solute, so small differences between members may be chance. Against 76 potentials that were measured, or follow from measured constants, ωB97M-V's values with 12 outer waters were 0.20 V off on average (34% of their mean size), with a mean error of +0.12. The other methods' average misses were: PBE0-D3(BJ) 0.19, r²SCAN-D4 0.31, CCSD(T) 0.08 (on 12). Between like-charged cases that differ only in the ion or the ligand, the 104 changes were off by 35% of their measured mean size, and 96% of the 83 of 0.2 V or more had the right sign. Within one oxidation state, the 46 changes were off by 14% of their measured mean size, and 100% of the 35 of 0.2 V or more had the right sign. The check of ωB97M-V, whose marks were 0.3 V, 50% and 85%, was passed."], "members": [{"member": "chloride", "note": "[VCl(H₂O)₅]²⁺ + e⁻ ⇌ [VCl(H₂O)₅]⁺.", "ωB97M-V": -0.07, "PBE0-D3(BJ)": -0.11, "r²SCAN-D4": -0.34}, {"member": "fluoride", "note": "[VF(H₂O)₅]²⁺ + e⁻ ⇌ [VF(H₂O)₅]⁺.", "ωB97M-V": -0.27, "PBE0-D3(BJ)": -0.26, "r²SCAN-D4": -0.48}], "agreement": {"margin": 0.05, "all methods": {"on_each_member's_sign": {"agree": 2, "disagree": 0}, "on_each_pair's_order": {"agree": 1, "disagree": 0}}, "PBE0-D3(BJ) against ωB97M-V": {"on_each_member's_sign": {"agree": 2, "disagree": 0}, "on_each_pair's_order": {"agree": 1, "disagree": 0}, "mean_difference": -0.015, "mean_absolute_difference_as_percent_of_the_mean_size": 14.7, "mean_absolute_difference_in_changes_between_members_as_percent_of_their_mean_size": 25.0}, "r²SCAN-D4 against ωB97M-V": {"on_each_member's_sign": {"agree": 2, "disagree": 0}, "on_each_pair's_order": {"agree": 1, "disagree": 0}, "mean_difference": -0.24, "mean_absolute_difference_as_percent_of_the_mean_size": 141.2, "mean_absolute_difference_in_changes_between_members_as_percent_of_their_mean_size": 30.0}}}, {"quantity": "standard potential against the hydrogen electrode, in V, with no outer waters", "methods_and_checks": ["Single points in def2-TZVPD and SMD water, with any CCSD(T) in a local approximation (DLPNO) and near its basis limit, on B3LYP-D4's structures and vibrations of the lowest forms that a learned potential proposed, at 25 °C. Each species' form was chosen by ωB97M-V, allowing for outer waters, and so needn't be its lowest without them, or in another method. Against 76 potentials that were measured, or follow from measured constants, ωB97M-V's values with no outer waters were 0.47 V off on average (83% of their mean size), with a mean error of +0.43. The other methods' average misses were: PBE0-D3(BJ) 0.36, r²SCAN-D4 0.27, LC-ωPBE-D3(BJ) 0.44, CCSD(T) 0.29 (on 12). Between like-charged cases that differ only in the ion or the ligand, the 104 changes were off by 29% of their measured mean size, and 99% of the 83 of 0.2 V or more had the right sign. Within one oxidation state, the 46 changes were off by 18% of their measured mean size, and 100% of the 35 of 0.2 V or more had the right sign. The check of ωB97M-V, whose marks were 0.3 V, 50% and 85%, was missed."], "members": [{"member": "chloride", "note": "[VCl(H₂O)₅]²⁺ + e⁻ ⇌ [VCl(H₂O)₅]⁺.", "ωB97M-V": 0.49, "PBE0-D3(BJ)": 0.28, "r²SCAN-D4": 0.07, "LC-ωPBE-D3(BJ)": 0.4}, {"member": "fluoride", "note": "[VF(H₂O)₅]²⁺ + e⁻ ⇌ [VF(H₂O)₅]⁺.", "ωB97M-V": 0.0, "PBE0-D3(BJ)": -0.19, "r²SCAN-D4": -0.41, "LC-ωPBE-D3(BJ)": -0.09}], "agreement": {"margin": 0.05, "all methods": {"on_each_member's_sign": {"agree": 1, "disagree": 0, "too_close_to_tell": 1}, "on_each_pair's_order": {"agree": 1, "disagree": 0}}, "PBE0-D3(BJ) against ωB97M-V": {"on_each_member's_sign": {"agree": 1, "disagree": 0, "too_close_to_tell": 1}, "on_each_pair's_order": {"agree": 1, "disagree": 0}, "mean_difference": -0.2, "mean_absolute_difference_as_percent_of_the_mean_size": 81.6, "mean_absolute_difference_in_changes_between_members_as_percent_of_their_mean_size": 4.1}, "r²SCAN-D4 against ωB97M-V": {"on_each_member's_sign": {"agree": 1, "disagree": 0, "too_close_to_tell": 1}, "on_each_pair's_order": {"agree": 1, "disagree": 0}, "mean_difference": -0.415, "mean_absolute_difference_as_percent_of_the_mean_size": 169.4, "mean_absolute_difference_in_changes_between_members_as_percent_of_their_mean_size": 2.0}, "LC-ωPBE-D3(BJ) against ωB97M-V": {"on_each_member's_sign": {"agree": 1, "disagree": 0, "too_close_to_tell": 1}, "on_each_pair's_order": {"agree": 1, "disagree": 0}, "mean_difference": -0.09, "mean_absolute_difference_as_percent_of_the_mean_size": 36.7, "mean_absolute_difference_in_changes_between_members_as_percent_of_their_mean_size": 0.0}}}]}